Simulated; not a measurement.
{"formula": "Sc5IrZn4", "space_group": "P4/mmm", "property": "Bader charges", "method": {"name": "r²SCAN, with Bader's analysis of the density", "program": "our DFT code", "known_error": "In our tests on over 100 crystals, our DFT code's and VASP's mean charges of an element differed by 0.01 e in the median, and by about 0.3 e at most, in perchlorates, where our DFT code's match a calculation with all the electrons."}, "notes": ["Sites are numbered by element in the order of the structure's list, and are given only where an element's atoms differ by 0.05 e or more.", "A Bader charge is not an oxidation state: in a salt it's usually smaller, and in an alloy it also counts how the atoms share the space.", "Our own script averages the atoms' charges, and gives any maximum of the density on a bond between two like atoms of a non-metal or metalloid to those atoms.", "Electrons between the atoms, as in an electride, count as an atom's unless the density has a maximum there.", "The values leave out spin–orbit coupling."], "structure": {"cell": {"a": 3.292, "c": 16.649}, "sites": [["Sc", "1a", 0, 0, 0], ["Sc", "2g", 0, 0, 0.2028], ["Sc", "2g", 0, 0, 0.4061], ["Ir", "1d", 0.5, 0.5, 0.5], ["Zn", "2h", 0.5, 0.5, 0.1012], ["Zn", "2h", 0.5, 0.5, 0.303]], "relaxed_in": "r²SCAN", "starting_structure": "a calculated one from the Alexandria database"}, "values": {"mean_charges_e": {"Sc": 1.49, "Ir": -1.99, "Zn": -1.37}, "charges_of_unlike_sites_e": {"Sc1": 1.45, "Sc2": 1.45, "Sc3": 1.57, "Zn1": -1.44, "Zn2": -1.3}, "mean_basin_volumes_Å3": {"Sc": 11.6, "Ir": 26.7, "Zn": 23.9}}, "ground_state": {"method": "r²SCAN", "program": "our DFT code", "energy_above_hull_meV_per_atom": 19, "magnetic_order": "none"}, "run_times": {"this_property": ["Our DFT code, r²SCAN single point with Bader charges (10 atoms, 484 k-points): 32 s on 4 vCPUs (Intel Xeon)."]}}